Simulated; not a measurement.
{"material": "amorphous Si₀.₉Be₀.₁O₁.₉ on 4H-SiC", "family": "amorphous insulators on GaN and silicon carbide", "design": {"channel": "4H-SiC", "host": "Si", "guest": "Be", "share": 0.1, "nitrogen": 0}, "what": "one periodic stack of amorphous Si₀.₉Be₀.₁O₁.₉ and 4H-SiC(0001), with two interfaces", "formula": "Be4C120H24O84Si154", "method": "Quenched from the melt with the learned potential PET-MAD, and partly relaxed in r²SCAN with the channel's inner planes held. The barriers use this stack's line-up, HSE06 edges for the channel, and dielectric-dependent PBE0 edges for the vibrating glass. The channel is two mirrored halves, whose backs are capped with hydrogen and face each other across a gap.", "check_against_measurements": {"summary": "Barriers for holes were compared with 18 photoemission values from three groups, mostly of simple oxides on GaN. A change of insulator within one group's values was 0.63 eV off, against 1.03 eV for predicting no change, but among the metal oxides alone it was hardly better than predicting no change. Barriers for electrons failed the same check (1.6 eV off, no better than no change), and oxynitrides, the interface's own dipole and the other properties are unchecked.", "properties": {"barrier for holes": {"bar": "missed, with an error in a change of 0.63 eV, where 0.5 was allowed and predicting no change gives 1.03", "least_change_taken_as_resolved": "0.65 eV"}}, "failed": {"barrier for electrons": "an error in a change of 1.63 eV, against a bar of 0.50 and 1.60 for predicting no change"}}, "known_limit": "Against 12 measured cases on GaN and SiC, ten of this method's conduction edges were within about 0.8 eV, as often high as low. MgO's was about 3 eV too low, and that of an oxide of Al and Ti 1.5 eV too high. So a change in the barrier for electrons between insulators was no better than predicting none.", "caveats": ["By our own rule, a cell is partly crystallised if its cations' strongest Bragg peak is over half a perfect crystal's. Glassy ones have 0.15 to 0.4 of it, and some lie between.", "The hybrid's gaps of these glasses can miss those of real films by about 2 eV either way. Silica's is 9.9 eV against a measured 8.9 (Afanas'ev and Stesmans, 2000), and MgO's barriers on GaN are 2.3 eV for holes and 0.1 for electrons, against a measured 1.2 and 2.8 (Supardan and colleagues, 2019)."], "against_photoemission": "This very pair wasn't compared. In the check's SiO₂ on 4H-SiC, the insulator's conduction edge over the channel's valence edge is 0.13 eV above one group's measured value, and the barrier for holes is 0.88 eV above one group's measured value. This design may miss by another amount.", "quench_ps": 13.8, "partly_crystallised": false, "strongest_bragg_peak_of_the_cations": 0.185, "barriers_ev": {"electrons": 2.956, "holes": 3.415}, "r2scan_gap_at_one_k_point_ev": 2.776, "largest_force_left_ev_angstrom": 0.133, "structure_from_learned_potential": {"lattice_angstrom": [[9.228, 5.328, 0.0], [-9.228, 5.328, 0.0], [0.0, 0.0, 46.573]], "sites_fractional": [["Si", 0.9953, 0.4991, 0.5876], ["Si", 0.1718, 0.8337, 0.5904], ["Si", 0.9987, 0.9992, 0.5899], ["Si", 0.1602, 0.3384, 0.5896], ["Si", 0.3436, 0.6723, 0.5906], ["Si", 0.3334, 0.1691, 0.5877], ["Si", 0.4955, 0.4963, 0.5883], ["Si", 0.6681, 0.831, 0.5869], ["Si", 0.5002, 0.0061, 0.5873], ["Si", 0.667, 0.3363, 0.5862], ["Si", 0.8319, 0.6652, 0.5869], ["Si", 0.8224, 0.1605, 0.5897], ["C", 0.1704, 0.6661, 0.5771], ["C", 0.3312, 0.0005, 0.5748], ["C", 0.1642, 0.1698, 0.5766], ["C", 0.3313, 0.5014, 0.5757], ["C", 0.5024, 0.8376, 0.575], ["C", 0.4989, 0.3337, 0.5742], ["C", 0.6638, 0.6628, 0.5743], ["C", 0.8339, 0.0001, 0.5754], ["C", 0.6655, 0.1689, 0.5738], ["C", 0.8334, 0.5017, 0.5727], ["C", 0.0028, 0.8342, 0.5763], ["C", 0.9917, 0.3295, 0.5756], ["Si", 0.1678, 0.6667, 0.5352], ["Si", 0.3325, 0.9998, 0.5343], ["Si", 0.1658, 0.1674, 0.535], ["Si", 0.3327, 0.5005, 0.5348], ["Si", 0.5, 0.8337, 0.5344], ["Si", 0.4998, 0.3336, 0.534], ["Si", 0.6659, 0.6654, 0.534], ["Si", 0.8338, 0.0005, 0.5346], ["Si", 0.6669, 0.1671, 0.5338], ["Si", 0.8334, 0.5002, 0.5333], ["Si", 0.0011, 0.8338, 0.5349], ["Si", 0.998, 0.3321, 0.5347], ["C", 0.1667, 0.5, 0.521], ["C", 0.3333, 0.8333, 0.521], ["C", 0.1667, 1.0, 0.521], ["C", 0.3333, 0.3333, 0.521], ["C", 0.5, 0.6667, 0.521], ["C", 0.5, 0.1667, 0.521], ["C", 0.6667, 0.5, 0.521], ["C", 0.8333, 0.8333, 0.521], ["C", 0.6667, 1.0, 0.521], ["C", 0.8333, 0.3333, 0.521], ["C", 0.0, 0.6667, 0.521], ["C", 0.0, 0.1667, 0.521], ["Si", 0.1667, 0.5, 0.4803], ["Si", 0.3333, 0.8333, 0.4803], ["Si", 0.1667, 1.0, 0.4803], ["Si", 0.3333, 0.3333, 0.4803], ["Si", 0.5, 0.6667, 0.4803], ["Si", 0.5, 0.1667, 0.4803], ["Si", 0.6667, 0.5, 0.4803], ["Si", 0.8333, 0.8333, 0.4803], ["Si", 0.6667, 1.0, 0.4803], ["Si", 0.8333, 0.3333, 0.4803], ["Si", 0.0, 0.6667, 0.4803], ["Si", 0.0, 0.1667, 0.4803], ["C", 0.1667, 0.6667, 0.4667], ["C", 0.3333, 0.0, 0.4667], ["C", 0.1667, 0.1667, 0.4667], ["C", 0.3333, 0.5, 0.4667], ["C", 0.5, 0.8333, 0.4667], ["C", 0.5, 0.3333, 0.4667], ["C", 0.6667, 0.6667, 0.4667], ["C", 0.8333, 0.0, 0.4667], ["C", 0.6667, 0.1667, 0.4667], ["C", 0.8333, 0.5, 0.4667], ["C", 0.0, 0.8333, 0.4667], ["C", 0.0, 0.3333, 0.4667], ["Si", 0.1667, 0.6667, 0.4262], ["Si", 0.3333, 0.0, 0.4262], ["Si", 0.1667, 0.1667, 0.4262], ["Si", 0.3333, 0.5, 0.4262], ["Si", 0.5, 0.8333, 0.4262], ["Si", 0.5, 0.3333, 0.4262], ["Si", 0.6667, 0.6667, 0.4262], ["Si", 0.8333, 0.0, 0.4262], ["Si", 0.6667, 0.1667, 0.4262], ["Si", 0.8333, 0.5, 0.4262], ["Si", 0.0, 0.8333, 0.4262], ["Si", 0.0, 0.3333, 0.4262], ["C", 1.0, 0.5, 0.4128], ["C", 0.1667, 0.8333, 0.4128], ["C", 0.0, 0.0, 0.4128], ["C", 0.1667, 0.3333, 0.4128], ["C", 0.3333, 0.6667, 0.4128], ["C", 0.3333, 0.1667, 0.4128], ["C", 0.5, 0.5, 0.4128], ["C", 0.6667, 0.8333, 0.4128], ["C", 0.5, 1.0, 0.4128], ["C", 0.6667, 0.3333, 0.4128], ["C", 0.8333, 0.6667, 0.4128], ["C", 0.8333, 0.1667, 0.4128], ["Si", 1.0, 0.5, 0.3722], ["Si", 0.1667, 0.8333, 0.3722], ["Si", 0.0, 0.0, 0.3722], ["Si", 0.1667, 0.3333, 0.3722], ["Si", 0.3333, 0.6667, 0.3722], ["Si", 0.3333, 0.1667, 0.3722], ["Si", 0.5, 0.5, 0.3722], ["Si", 0.6667, 0.8333, 0.3722], ["Si", 0.5, 1.0, 0.3722], ["Si", 0.6667, 0.3333, 0.3722], ["Si", 0.8333, 0.6667, 0.3722], ["Si", 0.8333, 0.1667, 0.3722], ["C", 0.1667, 0.6667, 0.3586], ["C", 0.3333, 0.0, 0.3586], ["C", 0.1667, 0.1667, 0.3586], ["C", 0.3333, 0.5, 0.3586], ["C", 0.5, 0.8333, 0.3586], ["C", 0.5, 0.3333, 0.3586], ["C", 0.6667, 0.6667, 0.3586], ["C", 0.8333, 0.0, 0.3586], ["C", 0.6667, 0.1667, 0.3586], ["C", 0.8333, 0.5, 0.3586], ["C", 0.0, 0.8333, 0.3586], ["C", 0.0, 0.3333, 0.3586], ["H", 0.1667, 0.6667, 0.3356], ["H", 0.3333, 0.0, 0.3356], ["H", 0.1667, 0.1667, 0.3356], ["H", 0.3333, 0.5, 0.3356], ["H", 0.5, 0.8333, 0.3356], ["H", 0.5, 0.3333, 0.3356], ["H", 0.6667, 0.6667, 0.3356], ["H", 0.8333, 0.0, 0.3356], ["H", 0.6667, 0.1667, 0.3356], ["H", 0.8333, 0.5, 0.3356], ["H", 0.0, 0.8333, 0.3356], ["H", 0.0, 0.3333, 0.3356], ["Si", 0.0023, 0.4998, 0.0], ["Si", 0.1718, 0.8362, 0.0016], ["Si", 0.0039, 0.008, 0.0009], ["Si", 0.1609, 0.3328, 0.0042], ["Si", 0.3329, 0.6754, 0.9996], ["Si", 0.3287, 0.1613, 0.0011], ["Si", 0.4807, 0.4919, 0.9956], ["Si", 0.662, 0.8307, 0.9966], ["Si", 0.5047, 0.0073, 0.0027], ["Si", 0.6668, 0.3375, 0.0005], ["Si", 0.8414, 0.6773, 0.9969], ["Si", 0.8302, 0.1698, 0.0005], ["C", 0.1656, 0.6672, 0.0142], ["C", 0.3355, 0.0012, 0.0152], ["C", 0.1681, 0.169, 0.0157], ["C", 0.3303, 0.5056, 0.0132], ["C", 0.5023, 0.8364, 0.0132], ["C", 0.4958, 0.3347, 0.0115], ["C", 0.6619, 0.6623, 0.0089], ["C", 0.83, 0.9992, 0.0116], ["C", 0.6687, 0.1735, 0.0156], ["C", 0.8358, 0.5067, 0.0115], ["C", 0.0033, 0.8389, 0.0132], ["C", 0.9946, 0.3328, 0.0151], ["Si", 0.1665, 0.6664, 0.0544], ["Si", 0.3336, 0.0003, 0.055], ["Si", 0.1669, 0.1664, 0.0552], ["Si", 0.334, 0.5019, 0.054], ["Si", 0.5008, 0.8335, 0.0539], ["Si", 0.4992, 0.3343, 0.0534], ["Si", 0.6653, 0.6652, 0.0523], ["Si", 0.8319, 0.9992, 0.0534], ["Si", 0.6673, 0.1681, 0.055], ["Si", 0.834, 0.5018, 0.0533], ["Si", 0.0002, 0.8339, 0.0539], ["Si", 0.9983, 0.3331, 0.0549], ["C", 0.1667, 0.5, 0.0675], ["C", 0.3333, 0.8333, 0.0675], ["C", 0.1667, 1.0, 0.0675], ["C", 0.3333, 0.3333, 0.0675], ["C", 0.5, 0.6667, 0.0675], ["C", 0.5, 0.1667, 0.0675], ["C", 0.6667, 0.5, 0.0675], ["C", 0.8333, 0.8333, 0.0675], ["C", 0.6667, 1.0, 0.0675], ["C", 0.8333, 0.3333, 0.0675], ["C", 0.0, 0.6667, 0.0675], ["C", 0.0, 0.1667, 0.0675], ["Si", 0.1667, 0.5, 0.1081], ["Si", 0.3333, 0.8333, 0.1081], ["Si", 0.1667, 1.0, 0.1081], ["Si", 0.3333, 0.3333, 0.1081], ["Si", 0.5, 0.6667, 0.1081], ["Si", 0.5, 0.1667, 0.1081], ["Si", 0.6667, 0.5, 0.1081], ["Si", 0.8333, 0.8333, 0.1081], ["Si", 0.6667, 1.0, 0.1081], ["Si", 0.8333, 0.3333, 0.1081], ["Si", 0.0, 0.6667, 0.1081], ["Si", 0.0, 0.1667, 0.1081], ["C", 0.1667, 0.6667, 0.1217], ["C", 0.3333, 0.0, 0.1217], ["C", 0.1667, 0.1667, 0.1217], ["C", 0.3333, 0.5, 0.1217], ["C", 0.5, 0.8333, 0.1217], ["C", 0.5, 0.3333, 0.1217], ["C", 0.6667, 0.6667, 0.1217], ["C", 0.8333, 0.0, 0.1217], ["C", 0.6667, 0.1667, 0.1217], ["C", 0.8333, 0.5, 0.1217], ["C", 0.0, 0.8333, 0.1217], ["C", 0.0, 0.3333, 0.1217], ["Si", 0.1667, 0.6667, 0.1622], ["Si", 0.3333, 0.0, 0.1622], ["Si", 0.1667, 0.1667, 0.1622], ["Si", 0.3333, 0.5, 0.1622], ["Si", 0.5, 0.8333, 0.1622], ["Si", 0.5, 0.3333, 0.1622], ["Si", 0.6667, 0.6667, 0.1622], ["Si", 0.8333, 0.0, 0.1622], ["Si", 0.6667, 0.1667, 0.1622], ["Si", 0.8333, 0.5, 0.1622], ["Si", 0.0, 0.8333, 0.1622], ["Si", 0.0, 0.3333, 0.1622], ["C", 1.0, 0.5, 0.1756], ["C", 0.1667, 0.8333, 0.1756], ["C", 0.0, 0.0, 0.1756], ["C", 0.1667, 0.3333, 0.1756], ["C", 0.3333, 0.6667, 0.1756], ["C", 0.3333, 0.1667, 0.1756], ["C", 0.5, 0.5, 0.1756], ["C", 0.6667, 0.8333, 0.1756], ["C", 0.5, 1.0, 0.1756], ["C", 0.6667, 0.3333, 0.1756], ["C", 0.8333, 0.6667, 0.1756], ["C", 0.8333, 0.1667, 0.1756], ["Si", 1.0, 0.5, 0.2162], ["Si", 0.1667, 0.8333, 0.2162], ["Si", 0.0, 0.0, 0.2162], ["Si", 0.1667, 0.3333, 0.2162], ["Si", 0.3333, 0.6667, 0.2162], ["Si", 0.3333, 0.1667, 0.2162], ["Si", 0.5, 0.5, 0.2162], ["Si", 0.6667, 0.8333, 0.2162], ["Si", 0.5, 1.0, 0.2162], ["Si", 0.6667, 0.3333, 0.2162], ["Si", 0.8333, 0.6667, 0.2162], ["Si", 0.8333, 0.1667, 0.2162], ["C", 0.1667, 0.6667, 0.2298], ["C", 0.3333, 0.0, 0.2298], ["C", 0.1667, 0.1667, 0.2298], ["C", 0.3333, 0.5, 0.2298], ["C", 0.5, 0.8333, 0.2298], ["C", 0.5, 0.3333, 0.2298], ["C", 0.6667, 0.6667, 0.2298], ["C", 0.8333, 0.0, 0.2298], ["C", 0.6667, 0.1667, 0.2298], ["C", 0.8333, 0.5, 0.2298], ["C", 0.0, 0.8333, 0.2298], ["C", 0.0, 0.3333, 0.2298], ["H", 0.1667, 0.6667, 0.2528], ["H", 0.3333, 0.0, 0.2528], ["H", 0.1667, 0.1667, 0.2528], ["H", 0.3333, 0.5, 0.2528], ["H", 0.5, 0.8333, 0.2528], ["H", 0.5, 0.3333, 0.2528], ["H", 0.6667, 0.6667, 0.2528], ["H", 0.8333, 0.0, 0.2528], ["H", 0.6667, 0.1667, 0.2528], ["H", 0.8333, 0.5, 0.2528], ["H", 0.0, 0.8333, 0.2528], ["H", 0.0, 0.3333, 0.2528], ["Si", 0.0255, 0.988, 0.6587], ["O", 0.0086, 0.6258, 0.7099], ["O", 0.4712, 0.2374, 0.8628], ["O", 0.1759, 0.1397, 0.6652], ["Si", 0.6374, 0.068, 0.6451], ["O", 0.148, 0.4857, 0.7779], ["O", 0.5613, 0.1425, 0.7268], ["O", 0.8088, 0.1754, 0.9653], ["O", 0.9154, 0.6785, 0.9085], ["O", 0.4267, 0.4655, 0.8681], ["O", 0.0494, 0.2392, 0.8077], ["Si", 0.2157, 0.873, 0.6596], ["O", 0.9472, 0.7291, 0.8298], ["O", 0.4147, 0.8368, 0.8032], ["Si", 0.5355, 0.9959, 0.9051], ["O", 0.229, 0.5952, 0.7241], ["Be", 0.1657, 0.2485, 0.7396], ["O", 0.286, 0.4276, 0.6695], ["Si", 0.1484, 0.6231, 0.6974], ["O", 0.656, 0.1979, 0.8312], ["O", 0.3467, 0.0365, 0.6669], ["O", 0.4145, 0.0411, 0.7722], ["O", 0.9063, 0.4293, 0.9146], ["Be", 0.3522, 0.3137, 0.7652], ["O", 0.0645, 0.0005, 0.8117], ["Si", 0.2749, 0.7869, 0.944], ["O", 0.9677, 0.4969, 0.6224], ["O", 0.1433, 0.3604, 0.6238], ["O", 0.9097, 0.0363, 0.771], ["O", 0.6672, 0.3201, 0.9654], ["Si", 0.9286, 0.1262, 0.6957], ["O", 0.4612, 0.3356, 0.6686], ["Si", 0.0172, 0.8349, 0.8026], ["O", 0.8887, 0.7857, 0.7787], ["O", 0.306, 0.1333, 0.9665], ["Si", 0.8244, 0.4994, 0.6344], ["O", 0.8005, 0.3618, 0.713], ["O", 0.8184, 0.5058, 0.6677], ["O", 0.9225, 0.392, 0.8123], ["Si", 0.7956, 0.8647, 0.7689], ["O", 0.8606, 0.508, 0.8645], ["O", 0.9008, 0.9749, 0.6803], ["O", 0.4232, 0.6624, 0.7657], ["Si", 0.9376, 0.7997, 0.9312], ["O", 0.1956, 0.4785, 0.8345], ["O", 0.6902, 0.264, 0.7769], ["Si", 0.3374, 0.9326, 0.7984], ["O", 0.6337, 0.156, 0.9195], ["O", 0.0521, 0.1853, 0.7189], ["O", 0.9829, 0.2382, 0.6687], ["Si", 0.4444, 0.4728, 0.6574], ["O", 0.3359, 0.7009, 0.9644], ["Be", 0.7239, 0.701, 0.7197], ["O", 0.5127, 0.0137, 0.872], ["O", 0.3649, 0.0225, 0.8278], ["Si", 0.8077, 0.5851, 0.841], ["O", 0.657, 0.4613, 0.9015], ["Si", 0.7484, 0.328, 0.8086], ["Si", 0.255, 0.3768, 0.9442], ["Si", 0.0767, 0.4014, 0.808], ["O", 0.6999, 0.6294, 0.8579], ["O", 0.1509, 0.6702, 0.9234], ["O", 0.1038, 0.9357, 0.9264], ["O", 0.0598, 0.8601, 0.6668], ["Si", 0.4943, 0.7476, 0.7953], ["O", 0.7796, 0.1048, 0.7091], ["Si", 0.3539, 0.4889, 0.8358], ["O", 0.576, 0.6527, 0.9097], ["O", 0.8267, 0.6437, 0.6218], ["O", 0.3834, 0.9074, 0.922], ["O", 0.1983, 0.8365, 0.6252], ["Si", 0.6632, 0.1746, 0.9533], ["O", 0.6689, 0.8132, 0.6214], ["Si", 0.1257, 0.3815, 0.658], ["O", 0.1011, 0.5067, 0.6717], ["Si", 0.831, 0.5118, 0.8983], ["O", 0.385, 0.6909, 0.6258], ["O", 0.6253, 0.9135, 0.9099], ["O", 0.1409, 0.3168, 0.9702], ["O", 0.2499, 0.7754, 0.6809], ["O", 0.0241, 0.03, 0.9663], ["Si", 0.0559, 0.1145, 0.79], ["O", 0.7305, 0.8131, 0.7376], ["Be", 0.4078, 0.3157, 0.8493], ["O", 0.3432, 0.1787, 0.6221], ["Si", 0.8395, 0.52, 0.7019], ["O", 0.8357, 0.8651, 0.9221], ["O", 0.667, 0.8371, 0.7914], ["O", 0.1631, 0.8333, 0.7928], ["Si", 0.6665, 0.8083, 0.9266], ["O", 0.5833, 0.9118, 0.6611], ["Si", 0.3389, 0.1769, 0.6567], ["O", 0.2229, 0.2305, 0.9266], ["O", 0.9909, 0.9902, 0.6248], ["Si", 0.5393, 0.7621, 0.6446], ["Si", 0.6949, 0.1941, 0.7048], ["O", 0.3504, 0.3488, 0.8219], ["O", 0.5073, 0.0264, 0.622], ["Si", 0.5906, 0.5527, 0.885], ["Si", 0.0608, 0.5014, 0.9318], ["O", 0.6829, 0.355, 0.6213], ["O", 0.298, 0.4052, 0.745], ["O", 0.7387, 0.5784, 0.7137], ["O", 0.4785, 0.4843, 0.6231], ["O", 0.4836, 0.308, 0.7586], ["O", 0.6437, 0.8138, 0.9614], ["O", 0.5414, 0.6438, 0.6671], ["O", 0.4175, 0.4608, 0.9609], ["O", 0.1805, 0.4505, 0.925], ["O", 0.7836, 0.1333, 0.6245], ["O", 0.725, 0.4659, 0.816], ["Si", 0.5024, 0.1202, 0.8484], ["Si", 0.1663, 0.0822, 0.9453], ["O", 0.4696, 0.6415, 0.8225], ["O", 0.1911, 0.178, 0.7675], ["O", 0.6529, 0.1772, 0.6706], ["O", 0.8769, 0.7117, 0.9622], ["Si", 0.5378, 0.1934, 0.7585], ["Si", 0.2713, 0.5395, 0.7527], ["O", 0.0165, 0.4924, 0.9655], ["O", 0.5256, 0.0312, 0.9681], ["O", 0.1965, 0.8404, 0.9671]]}, "structure_after_r2scan": {"lattice_angstrom": [[9.228, 5.328, 0.0], [-9.228, 5.328, 0.0], [0.0, 0.0, 46.573]], "sites_fractional": [["Si", 0.9969, 0.4991, 0.5878], ["Si", 0.1735, 0.8331, 0.5901], ["Si", 0.0005, 0.998, 0.5897], ["Si", 0.1612, 0.3365, 0.5897], ["Si", 0.3443, 0.6713, 0.5905], ["Si", 0.3347, 0.1682, 0.5878], ["Si", 0.4965, 0.4953, 0.5881], ["Si", 0.6691, 0.8302, 0.5868], ["Si", 0.5019, 0.0055, 0.5872], ["Si", 0.6686, 0.3358, 0.5866], ["Si", 0.8328, 0.6646, 0.5871], ["Si", 0.8245, 0.1598, 0.5895], ["C", 0.1713, 0.6654, 0.577], ["C", 0.3328, 0.0002, 0.5749], ["C", 0.1656, 0.1689, 0.5766], ["C", 0.3318, 0.5001, 0.5758], ["C", 0.5034, 0.837, 0.5749], ["C", 0.5003, 0.3328, 0.5743], ["C", 0.6649, 0.6623, 0.5743], ["C", 0.8354, 0.9992, 0.5754], ["C", 0.6671, 0.1687, 0.5739], ["C", 0.8345, 0.5012, 0.5728], ["C", 0.0038, 0.8331, 0.5763], ["C", 0.9936, 0.3296, 0.5758], ["Si", 0.168, 0.6664, 0.5352], ["Si", 0.3329, 0.9997, 0.5344], ["Si", 0.166, 0.1672, 0.5351], ["Si", 0.3327, 0.5001, 0.5349], ["Si", 0.5001, 0.8337, 0.5344], ["Si", 0.5002, 0.3334, 0.5341], ["Si", 0.666, 0.6652, 0.5341], ["Si", 0.8341, 0.0003, 0.5347], ["Si", 0.6672, 0.1672, 0.534], ["Si", 0.8335, 0.5, 0.5335], ["Si", 0.0012, 0.8334, 0.535], ["Si", 0.9981, 0.332, 0.5348], ["C", 0.1667, 0.5, 0.521], ["C", 0.3333, 0.8333, 0.521], ["C", 0.1667, 1.0, 0.521], ["C", 0.3333, 0.3333, 0.521], ["C", 0.5, 0.6667, 0.521], ["C", 0.5, 0.1667, 0.521], ["C", 0.6667, 0.5, 0.521], ["C", 0.8333, 0.8333, 0.521], ["C", 0.6667, 1.0, 0.521], ["C", 0.8333, 0.3333, 0.521], ["C", 0.0, 0.6667, 0.521], ["C", 0.0, 0.1667, 0.521], ["Si", 0.1667, 0.5, 0.4803], ["Si", 0.3333, 0.8333, 0.4803], ["Si", 0.1667, 1.0, 0.4803], ["Si", 0.3333, 0.3333, 0.4803], ["Si", 0.5, 0.6667, 0.4803], ["Si", 0.5, 0.1667, 0.4803], ["Si", 0.6667, 0.5, 0.4803], ["Si", 0.8333, 0.8333, 0.4803], ["Si", 0.6667, 1.0, 0.4803], ["Si", 0.8333, 0.3333, 0.4803], ["Si", 0.0, 0.6667, 0.4803], ["Si", 0.0, 0.1667, 0.4803], ["C", 0.1667, 0.6667, 0.4667], ["C", 0.3333, 0.0, 0.4667], ["C", 0.1667, 0.1667, 0.4667], ["C", 0.3333, 0.5, 0.4667], ["C", 0.5, 0.8333, 0.4667], ["C", 0.5, 0.3333, 0.4667], ["C", 0.6667, 0.6667, 0.4667], ["C", 0.8333, 0.0, 0.4667], ["C", 0.6667, 0.1667, 0.4667], ["C", 0.8333, 0.5, 0.4667], ["C", 0.0, 0.8333, 0.4667], ["C", 0.0, 0.3333, 0.4667], ["Si", 0.1667, 0.6667, 0.4262], ["Si", 0.3333, 0.0, 0.4262], ["Si", 0.1667, 0.1667, 0.4262], ["Si", 0.3333, 0.5, 0.4262], ["Si", 0.5, 0.8333, 0.4262], ["Si", 0.5, 0.3333, 0.4262], ["Si", 0.6667, 0.6667, 0.4262], ["Si", 0.8333, 0.0, 0.4262], ["Si", 0.6667, 0.1667, 0.4262], ["Si", 0.8333, 0.5, 0.4262], ["Si", 0.0, 0.8333, 0.4262], ["Si", 0.0, 0.3333, 0.4262], ["C", 1.0, 0.5, 0.4128], ["C", 0.1667, 0.8333, 0.4128], ["C", 0.0, 0.0, 0.4128], ["C", 0.1667, 0.3333, 0.4128], ["C", 0.3333, 0.6667, 0.4128], ["C", 0.3333, 0.1667, 0.4128], ["C", 0.5, 0.5, 0.4128], ["C", 0.6667, 0.8333, 0.4128], ["C", 0.5, 1.0, 0.4128], ["C", 0.6667, 0.3333, 0.4128], ["C", 0.8333, 0.6667, 0.4128], ["C", 0.8333, 0.1667, 0.4128], ["Si", 1.0, 0.5, 0.3722], ["Si", 0.1667, 0.8333, 0.3722], ["Si", 0.0, 0.0, 0.3722], ["Si", 0.1667, 0.3333, 0.3722], ["Si", 0.3333, 0.6667, 0.3722], ["Si", 0.3333, 0.1667, 0.3722], ["Si", 0.5, 0.5, 0.3722], ["Si", 0.6667, 0.8333, 0.3722], ["Si", 0.5, 1.0, 0.3722], ["Si", 0.6667, 0.3333, 0.3722], ["Si", 0.8333, 0.6667, 0.3722], ["Si", 0.8333, 0.1667, 0.3722], ["C", 0.1667, 0.6667, 0.3586], ["C", 0.3333, 0.0, 0.3586], ["C", 0.1667, 0.1667, 0.3586], ["C", 0.3333, 0.5, 0.3586], ["C", 0.5, 0.8333, 0.3586], ["C", 0.5, 0.3333, 0.3586], ["C", 0.6667, 0.6667, 0.3586], ["C", 0.8333, 0.0, 0.3586], ["C", 0.6667, 0.1667, 0.3586], ["C", 0.8333, 0.5, 0.3586], ["C", 0.0, 0.8333, 0.3586], ["C", 0.0, 0.3333, 0.3586], ["H", 0.1667, 0.6667, 0.3356], ["H", 0.3333, 0.0, 0.3356], ["H", 0.1667, 0.1667, 0.3356], ["H", 0.3333, 0.5, 0.3356], ["H", 0.5, 0.8333, 0.3356], ["H", 0.5, 0.3333, 0.3356], ["H", 0.6667, 0.6667, 0.3356], ["H", 0.8333, 0.0, 0.3356], ["H", 0.6667, 0.1667, 0.3356], ["H", 0.8333, 0.5, 0.3356], ["H", 0.0, 0.8333, 0.3356], ["H", 0.0, 0.3333, 0.3356], ["Si", 0.0019, 0.4979, 0.0001], ["Si", 0.1706, 0.8337, 0.0014], ["Si", 0.0028, 0.0057, 0.0008], ["Si", 0.1602, 0.3304, 0.0038], ["Si", 0.3317, 0.673, 0.9996], ["Si", 0.3275, 0.159, 0.001], ["Si", 0.4804, 0.4899, 0.9956], ["Si", 0.6611, 0.8282, 0.9967], ["Si", 0.5031, 0.0045, 0.0025], ["Si", 0.6657, 0.3346, 0.0002], ["Si", 0.8403, 0.6747, 0.9969], ["Si", 0.8295, 0.1671, 0.0004], ["C", 0.1647, 0.6654, 0.0142], ["C", 0.3343, 0.9991, 0.0151], ["C", 0.1671, 0.1671, 0.0156], ["C", 0.3295, 0.5034, 0.0131], ["C", 0.5014, 0.8342, 0.0131], ["C", 0.4952, 0.3325, 0.0113], ["C", 0.6615, 0.6603, 0.009], ["C", 0.8293, 0.997, 0.0115], ["C", 0.6675, 0.1709, 0.0155], ["C", 0.8348, 0.5042, 0.0113], ["C", 0.0025, 0.8369, 0.013], ["C", 0.9943, 0.3308, 0.0149], ["Si", 0.1664, 0.6661, 0.0543], ["Si", 0.3335, 0.9999, 0.0548], ["Si", 0.1668, 0.1661, 0.055], ["Si", 0.3336, 0.5015, 0.0538], ["Si", 0.5006, 0.8332, 0.0538], ["Si", 0.499, 0.3337, 0.0532], ["Si", 0.6651, 0.6646, 0.0522], ["Si", 0.8319, 0.9989, 0.0533], ["Si", 0.6672, 0.1677, 0.0549], ["Si", 0.8338, 0.5012, 0.0532], ["Si", 0.0003, 0.8337, 0.0538], ["Si", 0.9982, 0.3327, 0.0547], ["C", 0.1667, 0.5, 0.0675], ["C", 0.3333, 0.8333, 0.0675], ["C", 0.1667, 1.0, 0.0675], ["C", 0.3333, 0.3333, 0.0675], ["C", 0.5, 0.6667, 0.0675], ["C", 0.5, 0.1667, 0.0675], ["C", 0.6667, 0.5, 0.0675], ["C", 0.8333, 0.8333, 0.0675], ["C", 0.6667, 1.0, 0.0675], ["C", 0.8333, 0.3333, 0.0675], ["C", 0.0, 0.6667, 0.0675], ["C", 0.0, 0.1667, 0.0675], ["Si", 0.1667, 0.5, 0.1081], ["Si", 0.3333, 0.8333, 0.1081], ["Si", 0.1667, 1.0, 0.1081], ["Si", 0.3333, 0.3333, 0.1081], ["Si", 0.5, 0.6667, 0.1081], ["Si", 0.5, 0.1667, 0.1081], ["Si", 0.6667, 0.5, 0.1081], ["Si", 0.8333, 0.8333, 0.1081], ["Si", 0.6667, 1.0, 0.1081], ["Si", 0.8333, 0.3333, 0.1081], ["Si", 0.0, 0.6667, 0.1081], ["Si", 0.0, 0.1667, 0.1081], ["C", 0.1667, 0.6667, 0.1217], ["C", 0.3333, 0.0, 0.1217], ["C", 0.1667, 0.1667, 0.1217], ["C", 0.3333, 0.5, 0.1217], ["C", 0.5, 0.8333, 0.1217], ["C", 0.5, 0.3333, 0.1217], ["C", 0.6667, 0.6667, 0.1217], ["C", 0.8333, 0.0, 0.1217], ["C", 0.6667, 0.1667, 0.1217], ["C", 0.8333, 0.5, 0.1217], ["C", 0.0, 0.8333, 0.1217], ["C", 0.0, 0.3333, 0.1217], ["Si", 0.1667, 0.6667, 0.1622], ["Si", 0.3333, 0.0, 0.1622], ["Si", 0.1667, 0.1667, 0.1622], ["Si", 0.3333, 0.5, 0.1622], ["Si", 0.5, 0.8333, 0.1622], ["Si", 0.5, 0.3333, 0.1622], ["Si", 0.6667, 0.6667, 0.1622], ["Si", 0.8333, 0.0, 0.1622], ["Si", 0.6667, 0.1667, 0.1622], ["Si", 0.8333, 0.5, 0.1622], ["Si", 0.0, 0.8333, 0.1622], ["Si", 0.0, 0.3333, 0.1622], ["C", 1.0, 0.5, 0.1756], ["C", 0.1667, 0.8333, 0.1756], ["C", 0.0, 0.0, 0.1756], ["C", 0.1667, 0.3333, 0.1756], ["C", 0.3333, 0.6667, 0.1756], ["C", 0.3333, 0.1667, 0.1756], ["C", 0.5, 0.5, 0.1756], ["C", 0.6667, 0.8333, 0.1756], ["C", 0.5, 1.0, 0.1756], ["C", 0.6667, 0.3333, 0.1756], ["C", 0.8333, 0.6667, 0.1756], ["C", 0.8333, 0.1667, 0.1756], ["Si", 1.0, 0.5, 0.2162], ["Si", 0.1667, 0.8333, 0.2162], ["Si", 0.0, 0.0, 0.2162], ["Si", 0.1667, 0.3333, 0.2162], ["Si", 0.3333, 0.6667, 0.2162], ["Si", 0.3333, 0.1667, 0.2162], ["Si", 0.5, 0.5, 0.2162], ["Si", 0.6667, 0.8333, 0.2162], ["Si", 0.5, 1.0, 0.2162], ["Si", 0.6667, 0.3333, 0.2162], ["Si", 0.8333, 0.6667, 0.2162], ["Si", 0.8333, 0.1667, 0.2162], ["C", 0.1667, 0.6667, 0.2298], ["C", 0.3333, 0.0, 0.2298], ["C", 0.1667, 0.1667, 0.2298], ["C", 0.3333, 0.5, 0.2298], ["C", 0.5, 0.8333, 0.2298], ["C", 0.5, 0.3333, 0.2298], ["C", 0.6667, 0.6667, 0.2298], ["C", 0.8333, 0.0, 0.2298], ["C", 0.6667, 0.1667, 0.2298], ["C", 0.8333, 0.5, 0.2298], ["C", 0.0, 0.8333, 0.2298], ["C", 0.0, 0.3333, 0.2298], ["H", 0.1667, 0.6667, 0.2528], ["H", 0.3333, 0.0, 0.2528], ["H", 0.1667, 0.1667, 0.2528], ["H", 0.3333, 0.5, 0.2528], ["H", 0.5, 0.8333, 0.2528], ["H", 0.5, 0.3333, 0.2528], ["H", 0.6667, 0.6667, 0.2528], ["H", 0.8333, 0.0, 0.2528], ["H", 0.6667, 0.1667, 0.2528], ["H", 0.8333, 0.5, 0.2528], ["H", 0.0, 0.8333, 0.2528], ["H", 0.0, 0.3333, 0.2528], ["Si", 0.0299, 0.982, 0.6584], ["O", 0.0215, 0.6254, 0.7102], ["O", 0.477, 0.2332, 0.8611], ["O", 0.1791, 0.1338, 0.6656], ["Si", 0.6421, 0.0662, 0.6449], ["O", 0.1534, 0.4703, 0.7769], ["O", 0.5732, 0.1504, 0.726], ["O", 0.8072, 0.1708, 0.9653], ["O", 0.9127, 0.6715, 0.9087], ["O", 0.4316, 0.4605, 0.868], ["O", 0.0555, 0.2341, 0.8105], ["Si", 0.2223, 0.8701, 0.6592], ["O", 0.9561, 0.7225, 0.8308], ["O", 0.4132, 0.8221, 0.7999], ["Si", 0.5343, 0.9892, 0.9051], ["O", 0.2422, 0.5935, 0.7239], ["Be", 0.163, 0.2317, 0.7404], ["O", 0.2898, 0.4217, 0.6694], ["Si", 0.1599, 0.6211, 0.6972], ["O", 0.6689, 0.1954, 0.8316], ["O", 0.3525, 0.0338, 0.6668], ["O", 0.4211, 0.0326, 0.7702], ["O", 0.9063, 0.4218, 0.9152], ["Be", 0.3555, 0.3068, 0.7647], ["O", 0.072, 0.9956, 0.8137], ["Si", 0.2733, 0.7831, 0.9438], ["O", 0.9707, 0.4986, 0.6227], ["O", 0.1413, 0.3525, 0.6242], ["O", 0.9159, 0.0335, 0.7736], ["O", 0.6657, 0.3156, 0.965], ["Si", 0.9296, 0.1125, 0.6963], ["O", 0.4661, 0.3329, 0.6683], ["Si", 0.0253, 0.831, 0.804], ["O", 0.8966, 0.783, 0.7803], ["O", 0.3027, 0.1286, 0.9664], ["Si", 0.8276, 0.5002, 0.6349], ["O", 0.8237, 0.3574, 0.7117], ["O", 0.8242, 0.5096, 0.6685], ["O", 0.9315, 0.3908, 0.8112], ["Si", 0.8054, 0.8625, 0.7698], ["O", 0.8649, 0.5003, 0.8651], ["O", 0.9014, 0.9658, 0.6792], ["O", 0.4307, 0.639, 0.7664], ["Si", 0.9355, 0.7944, 0.9312], ["O", 0.2047, 0.4799, 0.8339], ["O", 0.6952, 0.2581, 0.7771], ["Si", 0.345, 0.9265, 0.7968], ["O", 0.6349, 0.1489, 0.9194], ["O", 0.0472, 0.1561, 0.7204], ["O", 0.9896, 0.2337, 0.6709], ["Si", 0.4482, 0.4696, 0.6571], ["O", 0.3348, 0.6982, 0.9643], ["Be", 0.7423, 0.6912, 0.7231], ["O", 0.5157, 0.0089, 0.8718], ["O", 0.3806, 0.0183, 0.826], ["Si", 0.8144, 0.5789, 0.8417], ["O", 0.657, 0.4506, 0.9015], ["Si", 0.7569, 0.3246, 0.8085], ["Si", 0.2556, 0.3725, 0.944], ["Si", 0.0845, 0.3968, 0.808], ["O", 0.7054, 0.6226, 0.8584], ["O", 0.1504, 0.6653, 0.9231], ["O", 0.1013, 0.931, 0.9261], ["O", 0.0656, 0.855, 0.6667], ["Si", 0.4994, 0.7372, 0.7948], ["O", 0.7797, 0.0925, 0.709], ["Si", 0.362, 0.4885, 0.8359], ["O", 0.578, 0.6438, 0.91], ["O", 0.8278, 0.6428, 0.622], ["O", 0.3808, 0.9034, 0.9215], ["O", 0.204, 0.8356, 0.6248], ["Si", 0.662, 0.17, 0.9532], ["O", 0.6701, 0.8121, 0.6213], ["Si", 0.1287, 0.3749, 0.6585], ["O", 0.1069, 0.5027, 0.6718], ["Si", 0.8318, 0.5041, 0.8988], ["O", 0.3868, 0.689, 0.6257], ["O", 0.6178, 0.9006, 0.9097], ["O", 0.1407, 0.3128, 0.9698], ["O", 0.2589, 0.7719, 0.68], ["O", 0.0218, 0.0261, 0.966], ["Si", 0.0619, 0.1101, 0.7925], ["O", 0.7507, 0.8134, 0.7378], ["Be", 0.4148, 0.3138, 0.8483], ["O", 0.3434, 0.1749, 0.6222], ["Si", 0.8528, 0.5152, 0.7025], ["O", 0.834, 0.8598, 0.9217], ["O", 0.671, 0.8309, 0.7906], ["O", 0.1696, 0.8314, 0.7927], ["Si", 0.6647, 0.8007, 0.9267], ["O", 0.5861, 0.9101, 0.661], ["Si", 0.3426, 0.1735, 0.6567], ["O", 0.2215, 0.2259, 0.9263], ["O", 0.996, 0.9875, 0.6247], ["Si", 0.5409, 0.7599, 0.6445], ["Si", 0.7057, 0.1913, 0.7043], ["O", 0.3595, 0.3504, 0.8211], ["O", 0.512, 0.0264, 0.622], ["Si", 0.5946, 0.5458, 0.8853], ["Si", 0.062, 0.497, 0.932], ["O", 0.6867, 0.3557, 0.6217], ["O", 0.2974, 0.3897, 0.7429], ["O", 0.7493, 0.5638, 0.7172], ["O", 0.4799, 0.4809, 0.6229], ["O", 0.4879, 0.302, 0.7596], ["O", 0.6425, 0.8083, 0.9614], ["O", 0.543, 0.6407, 0.6666], ["O", 0.4173, 0.4574, 0.9608], ["O", 0.1823, 0.4474, 0.9248], ["O", 0.7884, 0.1329, 0.6244], ["O", 0.7332, 0.4619, 0.8162], ["Si", 0.5121, 0.1166, 0.8477], ["Si", 0.1638, 0.0777, 0.9451], ["O", 0.4797, 0.6426, 0.8236], ["O", 0.195, 0.1744, 0.7695], ["O", 0.6613, 0.1766, 0.6704], ["O", 0.8744, 0.7074, 0.9622], ["Si", 0.5449, 0.1901, 0.7582], ["Si", 0.2778, 0.5269, 0.7518], ["O", 0.0181, 0.49, 0.9656], ["O", 0.5236, 0.0276, 0.9679], ["O", 0.1942, 0.8359, 0.9668]]}, "definitions": "The barrier for holes is the channel's valence edge less the insulator's, and that for electrons is the insulator's conduction edge less the channel's. By our own rule, the glass's valence edge passes over one filled level for every 20 anions, which in oxides usually puts it 0.2 to 0.7 eV under the highest, and with nitrogen can put it further. Its conduction edge passes over up to as many empty levels that are spread over fewer than ten atoms.", "run_times": ["r²SCAN and HSE06 on the channel's crystal (8 atoms): 8 s on 16 vCPUs (Intel Xeon).", "melt, quench and vibrations of the glass with PET-MAD, 6 runs (116 atoms): 2,391 to 2,605 s each on 4 vCPUs (AMD EPYC).", "r²SCAN relaxation of the glass in the DFT code, 6 runs (116 atoms): 122 to 390 s each on 16 vCPUs (AMD EPYC, Intel Xeon).", "levels of the glass in the DFT code, once with HSE06 and twice with dielectric-dependent PBE0, 6 runs (116 atoms): 245 to 318 s each on 16 vCPUs (AMD EPYC, Intel Xeon).", "melt and quench of the insulator on the channel with PET-MAD, 10 runs (290 atoms): 1,322 to 1,901 s each on 16 vCPUs (AMD EPYC).", "r²SCAN relaxation of the stack in the DFT code, 10 runs (386 atoms): 154 to 470 s each on 16 vCPUs (Intel Xeon)."]}